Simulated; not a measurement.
{"material": "a (111) superlattice of perovskite BaTiO₃ and CaTiO₃, with 1 and 1 planes of cations in turn, stress-free", "wanted": "its permittivity, soft modes and gap, as a capacitor's dielectric", "series": ["a (hkl) superlattice of perovskite BaTiO₃ and CaTiO₃, with 1 and 1 planes of cations in turn, stress-free: the layers' plane changes", "a (111) superlattice of perovskite BaTiO₃ and another oxide, with 1 and 1 planes of cations in turn, stress-free: that oxide changes", "a (111) superlattice of perovskite BaTiO₃ and CaTiO₃, stress-free: the number of planes of each changes"], "method": "Plane-wave PAW DFT in VASP 6.6.1 (a patched build, r10), at 0 K and without spin, in a neutral periodic cell, Ba₄Ca₄Ti₈O₂₄. It has a cutoff of 600 eV, mostly the GW potentials, a correction for Pulay stress, and 8 k-points, moved a quarter of a step off Γ. The learned potential PET-MAD searched for distortions from 34 shaken starts, and PBEsol relaxed its lowest 2 minima and went on from the lowest. Each functional relaxed the atoms and the lattice itself, and went on downhill wherever a vibration at Γ was unstable, alone or with a strain, whose stiffness was taken from the learned potential. So only distortions with this cell's period were tried. Force constants are by central differences: along all 117 directions in PBEsol, and along the soft and polar ones (17 in r²SCAN+rVV10 and 17 in the LDA) in the others, with PBEsol's between the rest. Optical permittivities and Born charges are by perturbation theory, which VASP doesn't have for meta-GGAs. So each permittivity that is labelled r²SCAN+rVV10 has that functional's structure and forces, but PBEsol's optical part and Born charges on that structure. For fields of 1 MV/cm, the atoms are relaxed at fixed strain under the field's forces on their zero-field Born charges, with the symmetry that the field leaves. Gaps are on a finer mesh through Γ. A hybrid's is for the r²SCAN+rVV10 structure, as PBEsol's gap there plus the hybrid's change from it on a coarse mesh. The dielectric-dependent hybrid is PBE0 with its share of exact exchange set to 1 over PBEsol's mean optical permittivity there.", "definitions": "Permittivities are relative and at fixed strain, for one domain with classical ions at 0 K, and have no part from moving walls, hopping defects or carriers. a, b and c are the conventional axes of the ideal perovskite structure, as this cell deforms them. Where it shears them, values along a, b and c are along the three perpendicular directions that lie nearest to them. A mean is a third of the trace. A numerical range is for every force constant being 0.1 eV/Å² stiffer or softer, and a permittivity is given as over a value where a direction that carries a dipole is too flat to resolve. The permittivity between two fields is the change in electric displacement over the change in field, each applied to the relaxed cell. An axis's soft mode is the lowest transverse vibration that gives at least a tenth of the ions' permittivity along it, or else the one that gives most. Where several give about a tenth, a slight change in the forces can change which that is. A negative frequency is an imaginary one. A polar distortion is one that allows a polarisation which the ions on their ideal sites wouldn't, and may be only a dopant's off-centring. Shifts are from the nearest ideal sites, less the anions' mean shift. Their polarisation has no part from the electrons, and includes that of the atoms that move around a dopant or vacancy, which isn't ferroelectricity. Space groups hold within 0.012 Å, and coordinations are Hoppe's effective ones. A cell's framework is the bonds of the cations on Ti's sites, up to 1.3 times each one's mean length. The cell counts as its phase while it keeps most of the ideal framework's bonds, gains few others, and keeps roughly its shape, so it may be tilted, distorted, or rebuilt around a dopant.", "known_errors": ["Against measurements, where the first method is judged by marks that were set beforehand. In these checks alone, a cell with any polar distortion counts as having a 1/ε of 0, since none of the measured crystals is ferroelectric.", "1/ε of titanates and KTaO₃ at room temperature, in r²SCAN+rVV10, PBEsol and the LDA: 5 values are off by a mean 46%, 61% and 32%, or with signs −43%, −61% and −12% (mark 20%). That misses. Scored again afterwards, with each polar cell's own permittivity: 5 values are off by a mean 36%, 42% and 32%, or with signs −33%, −41% and −12%.", "1/ε of rutile, titanates and BaZrO₃ under 50 K, in r²SCAN+rVV10, PBEsol and the LDA: 6 values are off by a mean 32%, 49% and 31%, or with signs −27%, −49% and −2.7% (mark 20%). That misses.", "1/ε between undoped oxides or their axes, in r²SCAN+rVV10, PBEsol and the LDA: 20 changes are off by 23%, 24% and 26% of their mean size (mark 50%); the sign is right in 20, 20 and 20 of 20 (mark 80%). That passes. Scored again afterwards, with each polar cell's own permittivity: 20 changes are off by 24%, 26% and 26% of their mean size; the sign is right in 20, 19 and 20 of 20.", "Whether a crystal, alloy or strained film is ferroelectric when cold, in r²SCAN+rVV10, PBEsol and the LDA: it's right in 17, 15 and 17 of 19 (mark 80%). That passes.", "SrTiO₃'s permittivity between ±1 MV/cm at room temperature, from a fit that is probably extrapolated, and which of two directions in rutile a field lowers more, in r²SCAN+rVV10, PBEsol and the LDA: 1 value is off by 39%, 54% and 17%, or with signs 39%, 54% and 17% (mark 30%); the sign is right in 1, 1 and 1 of 1 (mark 100%). That misses.", "Undoped oxides' soft modes at room temperature, in r²SCAN+rVV10, PBEsol and the LDA: 11 values are off by a mean 17%, 27% and 15%, or with signs −14%, −27% and −9% (mark 15%). That misses.", "Undoped oxides' lattice constants at room temperature, in r²SCAN+rVV10, PBEsol and the LDA: 12 values are off by a mean 0.2%, 0.3% and 1.2%, or with signs −0.2%, −0.3% and −1.2% (mark 0.5%). That passes.", "Undoped oxides' optical permittivity, which for the first method is PBEsol's on its structure, in r²SCAN+rVV10, PBEsol and the LDA: 7 values are off by a mean 15%, 16% and 15%, or with signs 15%, 16% and 15% (mark 10%). That misses.", "Undoped oxides' gaps, mostly optical ones, in HSE06, the dielectric-dependent hybrid, r²SCAN+rVV10, PBEsol and the LDA: 18 values are off by a mean 8%, 6%, 29%, 42% and 40%, or with signs −2.6%, 3.0%, −29%, −42% and −40% (mark 10%); 11 changes are off by 38%, 20%, 38%, 48% and 43% of their mean size (mark 50%); the sign is right in 10, 11, 10, 9 and 10 of 11 (mark 80%). That passes.", "No superlattice has a check against measurements.", "A ferroelectric cell's permittivity is that of one frozen domain. So a dopant or strain that makes it more polar can lower it here, and yet raise it at room temperature, by bringing the Curie point nearer. No such permittivity has a check against measurements.", "A finer k-mesh moved a soft mode's force constant by up to 0.1 eV/Å² in rutile, anatase and SrTiO₃, which is about 3% of a permittivity of 100, and 30% of one of 1,000. Equivalent axes can differ by as much. Four cases were repeated whole on finer meshes, which moved their gaps by under 1%.", "In the first 63 repeats in Quantum ESPRESSO, with other potentials, PBEsol's 1/ε differed by a median 3%. Soft crystals differed more: KTaO₃'s permittivity was about 330 here and 2,500 there, and BaO's 109 and 75.", "The learned potential slightly favours polar forms. Of the first 135 cells that were searched again from another seed, two ended lower, by 1 and 4 meV per formula unit. "], "doubts": ["Some of these results are doubtful; see the notes after them."], "static_permittivity_normal_to_the_layers": {"r²SCAN+rVV10": 63.6, "PBEsol": 59.8, "LDA": 62.7}, "static_permittivity_along_a_b_c": {"r²SCAN+rVV10": [57.0, 57.0, 57.0], "PBEsol": [53.7, 53.7, 53.7], "LDA": [57.7, 57.7, 57.7]}, "mean_static_permittivity": {"r²SCAN+rVV10": 57.0, "PBEsol": 53.7, "LDA": 57.7}, "principal_static_permittivities": {"r²SCAN+rVV10": [37.3, 66.8, 66.8], "PBEsol": [35.4, 62.8, 62.8], "LDA": [42.9, 65.1, 65.1]}, "optical_permittivity_along_a_b_c": {"PBEsol on the r²SCAN+rVV10 structure": [5.89, 5.89, 5.89], "PBEsol": [5.87, 5.87, 5.87], "LDA": [6.03, 6.03, 6.03]}, "normal to the layers": {"static_permittivity's_numerical_range": {"r²SCAN+rVV10": [61.5, 66.0], "PBEsol": [58.1, 61.8], "LDA": [60.8, 64.7]}, "permittivity_between_fields_of_±1_MV_per_cm": {"r²SCAN+rVV10": 65.1, "PBEsol": 60.8, "LDA": 64.0}, "polarisation_gained_in_each_field_uC_per_cm2": {"r²SCAN+rVV10": [5.46, 5.89], "PBEsol": [5.13, 5.45], "LDA": [5.32, 5.83]}, "energy_stored_in_each_field_J_per_cm3": {"r²SCAN+rVV10": [2.71, 3.01], "PBEsol": [2.56, 2.77], "LDA": [2.64, 2.99]}}, "soft_mode_along_a_b_c_per_cm": {"r²SCAN+rVV10": [108, 108, 108], "PBEsol": [117, 117, 117], "LDA": [116, 116, 116]}, "its_share_of_the_ions'_permittivity": {"r²SCAN+rVV10": [0.13, 0.13, 0.13], "PBEsol": [0.11, 0.11, 0.11], "LDA": [0.13, 0.13, 0.13]}, "the_cell's_lowest_and_highest_optical_vibration_per_cm": {"PBEsol": [100, 792]}, "gap_eV": {"r²SCAN+rVV10": 2.99, "PBEsol": 2.65, "LDA": 2.56, "HSE06": 4.13, "dielectric-dependent hybrid": 4.14}, "dielectric-dependent_hybrid's_share_of_exact_exchange": 0.17, "space_group": {"r²SCAN+rVV10": "R3, with a polar distortion", "PBEsol": "R3, with a polar distortion", "LDA": "R3, with a polar distortion"}, "a_b_c_A": {"r²SCAN+rVV10": [3.929, 3.929, 3.929], "PBEsol": [3.922, 3.922, 3.922], "LDA": [3.881, 3.881, 3.881]}, "angles_deg": {"r²SCAN+rVV10": [90.4, 90.4, 89.6], "PBEsol": [90.4, 90.4, 89.6], "LDA": [90.3, 90.3, 89.7]}, "volume_per_formula_unit_A3": {"r²SCAN+rVV10": 60.66, "PBEsol": 60.3, "LDA": 58.46}, "mean_polar_shift_of_Ti_along_a_b_c_A": {"r²SCAN+rVV10": [0.103, 0.103, -0.103], "PBEsol": [0.107, 0.107, -0.107], "LDA": [0.091, 0.091, -0.091]}, "polarisation_of_the_ions'_shifts_by_formal_charges_uC_per_cm2": {"r²SCAN+rVV10": 30.5, "PBEsol": 32.6, "LDA": 29.4}, "mean_angle_at_the_anions_that_join_octahedra_deg": {"r²SCAN+rVV10": 165.1, "PBEsol": 164.2, "LDA": 164.4}, "what_explains_them_in_r²SCAN+rVV10": {"by_element": {"Ba": {"mean_bond_A": 2.77, "shortest_bond_A": 2.666, "coordination": 11.6, "largest_shift_A": 0.12, "mean_PBEsol_born_charge_along_a_b_c_e": [2.73, 2.73, 2.73]}, "Ca": {"mean_bond_A": 2.563, "shortest_bond_A": 2.499, "coordination": 7.7, "largest_shift_A": 0.32, "mean_PBEsol_born_charge_along_a_b_c_e": [2.57, 2.57, 2.57]}, "Ti": {"mean_bond_A": 1.947, "shortest_bond_A": 1.876, "coordination": 5.4, "largest_shift_A": 0.19, "mean_PBEsol_born_charge_along_a_b_c_e": [6.28, 6.28, 6.28]}, "O": {"largest_shift_A": 0.29, "mean_PBEsol_born_charge_along_a_b_c_e": [-2.98, -2.98, -2.98]}}, "framework's_bonds": {"ideal": 48, "lost": 0, "new": 0}, "valence_edge": {"over_the_mean_potential_at_the_oxygen_cores_eV": 122.02, "elements'_shares": {"O": 0.98}}, "conduction_edge": {"over_the_mean_potential_at_the_oxygen_cores_eV": 125.01, "elements'_shares": {"Ti": 0.88, "O": 0.11}}}, "changes": {"from": "perovskite BaTiO₃, stress-free", "1000 over the mean static permittivity": {"r²SCAN+rVV10": -3.0, "PBEsol": 0.7, "LDA": 6.1, "methods_agree_on_the_sign": "no"}, "the gap, in eV": {"r²SCAN+rVV10": 0.24, "PBEsol": 0.33, "LDA": 0.43, "HSE06": 0.26, "dielectric-dependent hybrid": 0.26, "methods_agree_on_the_sign": "yes"}}, "r²SCAN+rVV10_structure": {"cell_A": [[7.858, 0.025, -0.025], [0.025, 7.858, -0.025], [-0.025, -0.025, 7.858]], "fractional_positions": {"Ba": "0.0029 0.0029 0.9971; 0.0029 0.5029 0.4971; 0.5029 0.0029 0.4971; 0.5029 0.5029 0.9971", "Ca": "0.0177 0.0177 0.4823; 0.0177 0.5177 0.9823; 0.5177 0.0177 0.9823; 0.5177 0.5177 0.4823", "Ti": "0.2578 0.2578 0.2422; 0.2566 0.2566 0.7434; 0.2566 0.7566 0.2434; 0.2578 0.7578 0.7422; 0.7566 0.2566 0.2434; 0.7578 0.2578 0.7422; 0.7578 0.7578 0.2422; 0.7566 0.7566 0.7434", "O": "0.2207 0.2728 0.0062; 0.9942 0.2515 0.2679; 0.2321 0.9942 0.2485; 0.2515 0.2321 0.5058; 0.9938 0.2207 0.7272; 0.2728 0.9938 0.7793; 0.2515 0.7321 0.0058; 0.9938 0.7207 0.2272; 0.2728 0.4938 0.2793; 0.2207 0.7728 0.5062; 0.9942 0.7515 0.7679; 0.2321 0.4942 0.7485; 0.7515 0.2321 0.0058; 0.4938 0.2207 0.2272; 0.7728 0.9938 0.2793; 0.7207 0.2728 0.5062; 0.4942 0.2515 0.7679; 0.7321 0.9942 0.7485; 0.7207 0.7728 0.0062; 0.4942 0.7515 0.2679; 0.7321 0.4942 0.2485; 0.7515 0.7321 0.5058; 0.4938 0.7207 0.7272; 0.7728 0.4938 0.7793"}}, "notes_on_the_results": {"doubts": ["In r²SCAN+rVV10, PBEsol and the LDA the cell is polar, so its permittivity may be a frozen ferroelectric's, and far from that at room temperature."]}, "run_times": ["a search with the learned potential PET-MAD, 3 runs (20 to 40 atoms): 81 to 182 s each on 16 vCPUs (AMD EPYC, Intel Xeon).", "PBEsol relaxation in VASP, 3 runs (40 atoms): 219 to 458 s each on 32 vCPUs (AMD EPYC).", "PBEsol forces on displaced atoms in VASP, 2 runs (40 atoms): 971 to 1,043 s each on 32 vCPUs (Intel Xeon).", "r²SCAN+rVV10 relaxation in VASP (40 atoms): 971 s on 32 vCPUs (AMD EPYC).", "PBEsol permittivity and Born charges by perturbation theory in VASP, 2 runs (40 atoms): 1,523 to 1,638 s each on 32 vCPUs (AMD EPYC).", "r²SCAN+rVV10 forces on displaced atoms in VASP, 2 runs (40 atoms): 1,198 to 1,449 s each on 32 vCPUs (AMD EPYC, Intel Xeon).", "r²SCAN+rVV10 relaxation under constant forces in VASP, 2 runs (40 atoms): 1,641 to 1,873 s each on 32 vCPUs (AMD EPYC, Intel Xeon).", "r²SCAN+rVV10 levels on a fine mesh in VASP (40 atoms): 857 s on 32 vCPUs (AMD EPYC).", "PBEsol relaxation under constant forces in VASP, 2 runs (40 atoms): 436 to 633 s each on 32 vCPUs (AMD EPYC).", "PBEsol levels on a fine mesh in VASP, 2 runs (40 atoms): 401 to 590 s each on 32 vCPUs (AMD EPYC, Intel Xeon).", "LDA relaxation in VASP (40 atoms): 607 s on 32 vCPUs (Intel Xeon).", "LDA forces on displaced atoms in VASP (40 atoms): 757 s on 32 vCPUs (AMD EPYC).", "LDA permittivity and Born charges by perturbation theory in VASP (40 atoms): 1,929 s on 32 vCPUs (AMD EPYC).", "LDA relaxation under constant forces in VASP, 2 runs (40 atoms): 473 to 527 s each on 32 vCPUs (AMD EPYC).", "LDA levels on a fine mesh in VASP (40 atoms): 433 s on 32 vCPUs (AMD EPYC).", "HSE06 single point in VASP, 3 runs (20 to 40 atoms): 410 to 1,169 s each on 32 vCPUs (AMD EPYC).", "dielectric-dependent hybrid single point in VASP (40 atoms): 719 s on 32 vCPUs (Intel Xeon).", "PBEsol relaxation in VASP, 6 runs (20 atoms): 103 to 265 s each on 16 vCPUs (AMD EPYC, Intel Xeon).", "PBEsol forces on displaced atoms in VASP, 4 runs (20 atoms): 582 to 845 s each on 16 vCPUs (AMD EPYC).", "r²SCAN+rVV10 relaxation in VASP, 2 runs (20 atoms): 628 to 630 s each on 16 vCPUs (AMD EPYC).", "PBEsol permittivity and Born charges by perturbation theory in VASP, 2 runs (20 atoms): 872 to 1,120 s each on 16 vCPUs (AMD EPYC, Intel Xeon).", "r²SCAN+rVV10 forces on displaced atoms in VASP, 5 runs (20 atoms): 498 to 1,066 s each on 16 vCPUs (AMD EPYC, Intel Xeon).", "LDA relaxation in VASP, 2 runs (20 atoms): 141 to 174 s each on 16 vCPUs (AMD EPYC, Intel Xeon).", "LDA forces on displaced atoms in VASP, 3 runs (20 atoms): 151 to 623 s each on 16 vCPUs (AMD EPYC).", "PBEsol levels on a fine mesh in VASP, 2 runs (20 atoms): 107 to 291 s each on 16 vCPUs (AMD EPYC, Intel Xeon)."]}